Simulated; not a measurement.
{"formula": "Ba4La2Cu6O13", "space_group": "Fmmm", "property": "magnetic ground state among collinear orders", "method": {"name": "r²SCAN", "program": "dft", "known_error": "On insulators without a U in our tests, it told rightly whether a magnet has a net moment or is an antiferromagnet in 124 of 135, missed measured ordered moments by 0.4 μB on average, and gave an order to 9 of 22 that really have none. Its competing phases and elements may have used one too. Put on one zero, their energies agreed within 0.13 meV per atom in nine of ten, but about one magnetic run in fifty ended in another state."}, "notes": ["The moments are spins alone, and a site's is that within a sphere whose radius is about 0.4 of its atom's shortest bond.", "A label such as Cu1 counts that element's sites, in the structure's order.", "r²SCAN binds monovalent Cu in oxides too weakly against divalent Cu and the metal, by about 0.1 eV for each Cu atom in our test against measurement. So it makes Cu₂O unstable against CuO and Cu, though the real one is stable."], "caution": "Some of these results are doubtful; see the notes after them.", "structure": {"cell": {"a": 7.784, "b": 7.907, "c": 23.762}, "sites": [["Ba", "16n", 0.2431, 0, 0.0936], ["La", "8d", 0.25, 0, 0.25], ["Cu", "8h", 0, 0.2375, 0], ["Cu", "16m", 0, 0.2484, 0.3249], ["O", "4a", 0, 0, 0], ["O", "8i", 0, 0, 0.182], ["O", "8i", 0, 0, 0.3156], ["O", "16j", 0.25, 0.25, 0.1834], ["O", "16m", 0, 0.229, 0.4248]], "relaxed_in": "r²SCAN", "starting_structure": "a calculated one from the Materials Project"}, "values": {"magnetic_order": "antiferromagnetic", "kind_of_order_is_decided_in_this_method": true, "net_moment_μB_per_formula_unit": 0.0, "site_moments_μB": {"Cu1": [0.15, -0.15], "Cu2": [0.5, -0.5]}, "list_of_orders": [{"order": "the ground state's order (spins opposed in all of the Cu2–Cu2 pairs at 3.56 Å, all at 3.89 Å, all at 3.92 Å and all at 3.97 Å)", "energy_meV_per_magnetic_atom": -68}, {"order": "spins opposed in none of the Cu2–Cu2 pairs at 3.56 Å, all at 3.89 Å, all at 3.92 Å and all at 3.97 Å", "energy_meV_per_magnetic_atom": -64}, {"order": "spins opposed in none of the Cu2–Cu2 pairs at 3.56 Å, none at 3.89 Å, all at 3.92 Å and all at 3.97 Å (0.2 μB on Cu)", "energy_meV_per_magnetic_atom": -0.9}, {"order": "parallel spins (0.1 μB on Cu)", "energy_meV_per_magnetic_atom": 0}]}, "ground_state": {"method": "r²SCAN", "program": "dft", "energy_above_hull_meV_per_atom": 2}, "notes_on_the_results": {"notes": ["By their coarse meshes of k-points, the list's energies can be several meV off.", "Spins are opposed in all of the Cu2–Cu2 pairs at 3.56 Å and in all at 3.89 Å. The pairs that O bridges at over 140° are Cu–O–Cu at 3.76 to 3.98 Å (167 to 180°), all opposed; and Cu–O–Cu at 4.16 Å (168°), all parallel.", "This is the lowest state found from ten collinear starts. The list's distances and energies, per magnetic atom, are from rougher runs with fewer k-points, on the structure relaxed from parallel spins. With the two compared states relaxed and with the full k-points, this state lies 64 meV per magnetic atom below the state without moments. The list leaves out further states, from +2.7 up. In the list, the states at −0.9 and 0 are metals. The atoms that count as magnetic here are 2/3 of the Cu.", "Without a U, the gap in r²SCAN of a compound with moments on an open d shell can be several times too narrow."]}}